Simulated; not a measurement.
{"formula": "ZnPdGaO4", "space_group": "C2/m", "property": "orbital make-up of the electronic states", "method": {"name": "r²SCAN, with Löwdin's projections of the states", "program": "our DFT code", "known_error": "In our tests on 61 crystals, our DFT code and VASP agreed within 0.05 eV on a centre and 1 point on a share nine times in ten, but another choice of orbitals often changes a share by 10 to 60% of itself, and typically moves a centre by 0.1 eV, or by 0.3 for an early metal's d and 0.7 for a metal's p."}, "notes": ["Our DFT code projects the states on free atoms' orbitals, made orthogonal by Löwdin's method, and our own script averages over energy, so counts and shares are approximate.", "A shell's centre is the mean energy of the middle 80% of its filled states, over all its element's atoms, and its marks are the means around their 10% and 90% points. Its count includes its share of the bonds, so a formally empty shell has one too.", "What a shell has below the lowest energy that is counted, as in the 2s bands of N, O and F, is left out, so its count can be short.", "In our tests against measurement (in arXiv:1505.05245 and arXiv:2007.11150), r²SCAN put the d states of Zn and Cd 1.6 to 3.2 eV too high.", "Energies are from the Fermi level, and states are counted down to −12 eV, or −17 for Zn 3d and Ga 4s. A shell may have gaps between its marks, so its centre is a mean and needn't be a level. Weight in a distant band can pull a mark far out, and the centre too.", "Densities of states are of both spins, and are converged to about 5%, except beside narrow peaks and in dips. Those at the Fermi level are averaged over about 0.1 eV, so beside a steep edge they take in its tail.", "The rest of the states lies in shells that aren't named, such as most elements' outer s, or in no orbital, as between the atoms. Most metals' empty p shells aren't projected on, so their neighbours' counts and shares take in part of that weight.", "The remaining notes are on the crystal's structure and ground state.", "Without a U, r²SCAN can turn an insulating oxide or halide with moments into a metal.", "r²SCAN can give a metal moments that are too large, or that the real one lacks, and can choose the wrong order."], "structure": {"cell": {"a": 10.256, "b": 6.074, "c": 6.03, "beta": 125.04}, "sites": [["Zn", "4i", 0.3789, 0, 0.6223], ["Pd", "4e", 0.25, 0.25, 0], ["Ga", "2a", 0, 0, 0], ["Ga", "2c", 0, 0, 0.5], ["O", "4i", 0.2276, 0, 0.7138], ["O", "4i", 0.236, 0, 0.2144], ["O", "8j", 0.0091, 0.2236, 0.7611]], "relaxed_in": "r²SCAN", "starting_structure": "a calculated one from the Alexandria database"}, "values": {"filled_shells": {"Zn 3d": {"electrons_per_atom": 9.9, "centre_eV": -6.33, "lower_mark_eV": -7.4, "upper_mark_eV": -4.3}, "Pd 4d": {"electrons_per_atom": 8.2, "centre_eV": -3.95, "lower_mark_eV": -7.2, "upper_mark_eV": -1.7}, "Ga 4s": {"electrons_per_atom": 0.5, "centre_eV": -7.37, "lower_mark_eV": -8.7, "upper_mark_eV": -3.4}, "Ga 4p": {"electrons_per_atom": 0.7, "centre_eV": -5.95, "lower_mark_eV": -7.7, "upper_mark_eV": -3.0}, "O 2p": {"electrons_per_atom": 5.0, "centre_eV": -4.81, "lower_mark_eV": -7.7, "upper_mark_eV": -2.3}}, "states_at_the_fermi_level_per_eV_per_atom": 0.034, "mean_states_per_eV_per_atom_in_ranges_from_the_fermi_level": {"−1.5 to 0 eV": 0.095, "−0.3 to 0 eV": 0.13, "0 to 0.3 eV": 0.043, "0 to 1.5 eV": 0.29}, "shares_at_the_fermi_level_percent": {"O 2p": 49, "Pd 4d": 43, "Ga 4p": 1, "Zn 3d": 1, "the rest": 6}, "states_at_the_fermi_level_per_eV_per_atom_of_its_element": {"Zn 3d": 0.002, "Pd 4d": 0.1, "Ga 4s": 0.0, "Ga 4p": 0.003, "O 2p": 0.029}}, "ground_state": {"method": "r²SCAN", "program": "our DFT code", "energy_above_hull_meV_per_atom": 84, "magnetic_order": "antiferromagnetic"}, "notes_on_the_results": {"notes": ["Within 1.5 eV of the Fermi level the density of states, per eV and atom and averaged over about 0.1 eV, is highest (0.57) at +1.25 eV. It stays above half of that from +0.53 to +1.43 eV. Unaveraged, it is under 0.002, as in a gap or a very light band, from about −1.73 to −0.78 eV.", "The remaining notes are on the crystal's structure and ground state.", "The crystal's relaxation began in space group Imma with 14 atoms in the primitive cell, and didn't keep that symmetry."]}, "run_times": {"this_property": ["Our DFT code, r²SCAN single point with density of states (28 atoms, 196 k-points, 1,183-point k-mesh for the density of states, spin-polarised): 3.4 min on 16 vCPUs (AMD EPYC)."]}}